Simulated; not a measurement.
{"formula": "TmPt3", "space_group": "Pm-3m", "property": "magnetic order and moments", "units": {"net spin moment": "μB per formula unit"}, "notes": ["The measured volume is a single paper's, mostly at room temperature, and other papers' can differ from it by 1 or 2%.", "A ground state's magnetic order is among collinear orders.", "A ground state's net spin moment is of the spins alone.", "A hybrid's magnetic order is among a few collinear orders from r²SCAN's search.", "The starting structure is a measured one from the Crystallography Open Database, with 4 atoms in the primitive cell.", "Our PAW files hold the 4f electrons of Tm in the core, as those of a trivalent ion, so its 4f moments and levels are left out unless a method treats that shell by name.", "Each ground state has the lowest of a few collinear magnetic orders, which needn't be the real crystal's.", "A method without structure_from relaxed the crystal itself. Its time sums all of its runs on this crystal, with any search of magnetic orders. A method with structure_from starts from that ground state, whose runs its time leaves out, and so does one with relaxed_again_from, which then relaxes the crystal by its own method. Runs on elements and free atoms, which many crystals share, are mostly left out too. Machines differ, so like runs' times can differ severalfold. K-points are counted before symmetry."], "calculated": {"the local density approximation": [{"method": "LDA", "program": "our DFT code", "values": {"magnetic order": "none", "net spin moment": 0.0}, "volume_above_measured_percent": -3.3, "vCPU_hours": 0.049, "longest_run": "Our DFT code, LDA relaxation (4 atoms, 3,456 k-points, 4 steps): 17 s on 4 vCPUs (AMD EPYC)"}], "GGAs": [{"method": "AM05", "program": "VASP 6.6.1", "values": {"magnetic order": "none", "net spin moment": 0.0}, "volume_above_measured_percent": -1.3}, {"method": "BLYP", "program": "our DFT code", "values": {"magnetic order": "none", "net spin moment": 0.0}, "volume_above_measured_percent": 10.0, "vCPU_hours": 0.1, "longest_run": "Our DFT code, BLYP relaxation (4 atoms, 9×9×9 k-mesh, 8 steps): 17 s on 4 vCPUs (AMD EPYC)"}, {"method": "PBE", "program": "VASP 6.6.1", "values": {"magnetic order": "none", "net spin moment": 0.0}, "volume_above_measured_percent": 3.7}, {"method": "PBE", "program": "our DFT code", "values": {"magnetic order": "none", "net spin moment": 0.0}, "volume_above_measured_percent": 3.7, "vCPU_hours": 0.032, "longest_run": "Our DFT code, PBE relaxation (4 atoms, 3,456 k-points, 4 steps): 14 s on 4 vCPUs (AMD EPYC)"}, {"method": "PBEsol", "program": "our DFT code", "values": {"magnetic order": "none", "net spin moment": 0.0}, "volume_above_measured_percent": -0.9, "vCPU_hours": 0.039, "longest_run": "Our DFT code, PBEsol relaxation (4 atoms, 9×9×9 k-mesh, 8 steps): 16 s on 4 vCPUs (AMD EPYC)"}, {"method": "PBEsol", "program": "VASP 6.6.1", "values": {"magnetic order": "none", "net spin moment": 0.0}, "volume_above_measured_percent": -0.8}, {"method": "revPBE", "program": "our DFT code", "values": {"magnetic order": "none", "net spin moment": 0.0}, "volume_above_measured_percent": 5.3, "vCPU_hours": 0.053, "longest_run": "Our DFT code, revPBE relaxation (4 atoms, 3,456 k-points, 4 steps): 18 s on 4 vCPUs (AMD EPYC)"}, {"method": "RPBE", "program": "our DFT code", "values": {"magnetic order": "none", "net spin moment": 0.0}, "volume_above_measured_percent": 6.0, "vCPU_hours": 0.037, "longest_run": "Our DFT code, RPBE relaxation (4 atoms, 9×9×9 k-mesh, 8 steps): 16 s on 4 vCPUs (AMD EPYC)"}], "GGAs with dispersion forces": [{"method": "BEEF-vdW", "program": "VASP 6.6.1", "values": {"magnetic order": "none", "net spin moment": 0.0}, "volume_above_measured_percent": 5.8}, {"method": "optB86b-vdW", "program": "VASP 6.6.1", "values": {"magnetic order": "none", "net spin moment": 0.0}, "volume_above_measured_percent": 1.6}, {"method": "optB88-vdW", "program": "VASP 6.6.1", "values": {"magnetic order": "none", "net spin moment": 0.0}, "volume_above_measured_percent": 3.9}, {"method": "PBE+D3", "program": "our DFT code", "values": {"magnetic order": "none", "net spin moment": 0.0}, "volume_above_measured_percent": 0.1, "vCPU_hours": 0.036, "longest_run": "Our DFT code, PBE+D3 relaxation (4 atoms, 3,456 k-points, 4 steps): 14 s on 4 vCPUs (AMD EPYC)"}, {"method": "rev-vdW-DF2", "program": "VASP 6.6.1", "values": {"magnetic order": "none", "net spin moment": 0.0}, "volume_above_measured_percent": 1.8}, {"method": "revPBE+D3", "program": "our DFT code", "values": {"magnetic order": "none", "net spin moment": 0.0}, "volume_above_measured_percent": -1.5, "vCPU_hours": 0.042, "longest_run": "Our DFT code, revPBE+D3 relaxation (4 atoms, 9×9×9 k-mesh, 7 steps): 16 s on 4 vCPUs (AMD EPYC)"}, {"method": "rVV10", "program": "VASP 6.6.1", "values": {"magnetic order": "none", "net spin moment": 0.0}, "volume_above_measured_percent": 7.2}, {"method": "vdW-DF-cx", "program": "VASP 6.6.1", "values": {"magnetic order": "none", "net spin moment": 0.0}, "volume_above_measured_percent": 0.0}, {"method": "vdW-DF2", "program": "VASP 6.6.1", "values": {"magnetic order": "none", "net spin moment": 0.0}, "volume_above_measured_percent": 14.7}, {"method": "vdW-DF3-opt2", "program": "VASP 6.6.1", "values": {"magnetic order": "none", "net spin moment": 0.0}, "volume_above_measured_percent": 1.4}], "meta-GGAs": [{"method": "LAK", "program": "VASP 6.6.1", "values": {"magnetic order": "none", "net spin moment": 0.0}, "volume_above_measured_percent": 6.0}, {"method": "MS2", "program": "VASP 6.6.1", "values": {"magnetic order": "none", "net spin moment": 0.0}, "volume_above_measured_percent": -1.4}, {"method": "OFR2", "program": "VASP 6.6.1", "values": {"magnetic order": "none", "net spin moment": 0.0}, "volume_above_measured_percent": -0.3}, {"method": "revTPSS", "program": "VASP 6.6.1", "values": {"magnetic order": "none", "net spin moment": 0.0}, "volume_above_measured_percent": -0.6}, {"method": "r²SCAN", "program": "our DFT code", "values": {"magnetic order": "none", "net spin moment": 0.0}, "volume_above_measured_percent": 1.2}, {"method": "r²SCAN", "program": "VASP 6.6.1", "values": {"magnetic order": "none", "net spin moment": 0.0}, "volume_above_measured_percent": 1.4}, {"method": "r²SCAN+D3", "program": "our DFT code", "values": {"magnetic order": "none", "net spin moment": 0.0}, "volume_above_measured_percent": -0.4, "vCPU_hours": 0.037, "longest_run": "Our DFT code, r²SCAN+D3 relaxation (4 atoms, 3,456 k-points, 5 steps): 8 s on 4 vCPUs (AMD EPYC)"}, {"method": "r²SCAN+D4", "program": "our DFT code", "values": {"magnetic order": "none", "net spin moment": 0.0}, "volume_above_measured_percent": 0.3, "vCPU_hours": 0.038, "longest_run": "Our DFT code, r²SCAN+D4 relaxation (4 atoms, 3,456 k-points, 5 steps): 8 s on 4 vCPUs (AMD EPYC)"}, {"method": "r²SCAN+rVV10", "program": "our DFT code", "values": {"magnetic order": "none", "net spin moment": 0.0}, "volume_above_measured_percent": -0.2}, {"method": "SCAN", "program": "VASP 6.6.1", "values": {"magnetic order": "none", "net spin moment": 0.0}, "volume_above_measured_percent": -1.6}], "hybrid functionals": [{"method": "B3LYP", "program": "our DFT code", "values": {"magnetic order": "none", "net spin moment": 0.0}, "volume_above_measured_percent": 6.5, "vCPU_hours": 3.3, "longest_run": "Our DFT code, B3LYP single point (4 atoms, 500 k-points, spin-polarised): 4.4 min on 16 vCPUs (Intel Xeon)"}, {"method": "HSE06", "program": "our DFT code", "qualified_as": {"magnetic order": "with moments that are too faint to trust"}, "values": {"magnetic order": "ferromagnetic", "net spin moment": 0.2}, "volume_above_measured_percent": 0.7, "vCPU_hours": 2.7, "longest_run": "Our DFT code, HSE06 relaxation (4 atoms, 500 k-points, spin-polarised, 4 steps): 4.7 min on 16 vCPUs (Intel Xeon)"}, {"method": "HSE06+D3", "program": "our DFT code", "qualified_as": {"magnetic order": "with moments that are too faint to trust"}, "values": {"magnetic order": "ferromagnetic", "net spin moment": 0.24}, "volume_above_measured_percent": -4.0, "vCPU_hours": 4.0, "longest_run": "Our DFT code, HSE06+D3 relaxation (4 atoms, 500 k-points, spin-polarised, 6 steps): 8.7 min on 16 vCPUs (Intel Xeon)"}, {"method": "HSEsol", "program": "our DFT code", "qualified_as": {"magnetic order": "with moments that are too faint to trust"}, "values": {"magnetic order": "ferromagnetic", "net spin moment": 0.24}, "volume_above_measured_percent": -2.1, "vCPU_hours": 3.3, "longest_run": "Our DFT code, HSEsol relaxation (4 atoms, 500 k-points, spin-polarised, 5 steps): 4.9 min on 16 vCPUs (Intel Xeon)"}, {"method": "PBE0", "program": "our DFT code", "qualified_as": {"magnetic order": "undecided"}, "values": {"magnetic order": "none", "net spin moment": 0.0}, "volume_above_measured_percent": 0.7, "vCPU_hours": 25, "longest_run": "Our DFT code, PBE0 single point (4 atoms, 1,372 k-points, spin-polarised): 21 min on 16 vCPUs (Intel Xeon)", "notes_on_the_results": {"notes": ["Our DFT code warns that on 864 points the run without spin is probably on a saddle, so the state without moments may lie lower there than is given."]}}, {"method": "r²SCAN0", "program": "our DFT code", "values": {"magnetic order": "none", "net spin moment": 0.0}, "volume_above_measured_percent": -0.5, "vCPU_hours": 1.9, "longest_run": "Our DFT code, r²SCAN0 single point (4 atoms, 500 k-points, spin-polarised): 2.3 min on 16 vCPUs (Intel Xeon)"}, {"method": "r²SCANh", "program": "our DFT code", "qualified_as": {"magnetic order": "with moments that are too faint to trust"}, "values": {"magnetic order": "ferromagnetic", "net spin moment": 0.27}, "volume_above_measured_percent": 0.2, "vCPU_hours": 3.8, "longest_run": "Our DFT code, r²SCANh relaxation (4 atoms, 500 k-points, spin-polarised, 6 steps): 8.4 min on 16 vCPUs (AMD EPYC)"}]}, "without_a_value": [{"methods": ["HSE06 in VASP"], "why": "Our set-up doesn't run it."}, {"methods": ["r²SCAN in ABINIT"], "why": "Our set-up doesn't run it."}, {"methods": ["r²SCAN-L in VASP"], "why": "Our set-up doesn't run it."}]}